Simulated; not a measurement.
{"formula": "Mg4MoRh5", "space_group": "P4/mmm", "property": "Bader charges", "method": {"name": "r²SCAN, with Bader's analysis of the density", "program": "our DFT code", "known_error": "In our tests on over 100 crystals, our DFT code's and VASP's mean charges of an element differed by 0.01 e in the median, and by about 0.3 e at most, in perchlorates, where our DFT code's match a calculation with all the electrons."}, "notes": ["Sites are numbered by element in the order of the structure's list, and are given only where an element's atoms differ by 0.05 e or more.", "A Bader charge is not an oxidation state: in a salt it's usually smaller, and in an alloy it also counts how the atoms share the space.", "Our own script averages the atoms' charges, and gives any maximum of the density on a bond between two like atoms of a non-metal or metalloid to those atoms.", "Electrons between the atoms, as in an electride, count as an atom's unless the density has a maximum there."], "values": {"mean_charges_e": {"Mg": 1.58, "Mo": 0.8, "Rh": -1.43}, "charges_of_unlike_sites_e": {"Rh1": -1.59, "Rh2": -1.14, "Rh3": -1.64}, "mean_basin_volumes_Å3": {"Mg": 5.1, "Mo": 13.9, "Rh": 22.4}}, "structure": {"cell": {"a": 3.021, "c": 16.039}, "sites": [["Mg", "2g", 0, 0, 0.2069], ["Mg", "2g", 0, 0, 0.4019], ["Mo", "1a", 0, 0, 0], ["Rh", "1d", 0.5, 0.5, 0.5], ["Rh", "2h", 0.5, 0.5, 0.1017], ["Rh", "2h", 0.5, 0.5, 0.3031]], "relaxed_in": "r²SCAN", "starting_structure": "a calculated one from the Alexandria database"}, "ground_state": {"method": "r²SCAN", "program": "our DFT code", "energy_above_hull_meV_per_atom": 74, "magnetic_order": "none"}, "run_times": {"this_property": ["Our DFT code, r²SCAN single point with Bader charges (10 atoms, 576 k-points): 22 s on 4 vCPUs (AMD EPYC)."]}}